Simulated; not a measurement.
{"guest": "Cl", "face": "W(110)", "about": "Cl in place of W, from the face inwards. That bears on whether it gathers at the face of a growing film of W, or is buried in it.", "method": "Plane-wave PAW DFT in VASP 6.6.1, with its usual datasets at 450 eV. rev-vdW-DF2 made the structures, from the proposals of the learned potential PET-MAD. RPBE, BEEF-vdW and r²SCAN+rVV10 are single points on those, with all lengths scaled to each one's own lattice. The face is an ideal one, in a small cell with no other defect, and energies are electronic unless they say otherwise. The slab is W48, 11.1 Å thick with its lowest 16 atoms held, in a cell of 0.57 nm² by 24.7 Å. Its k-mesh is 3×3 for structures and 5×5 for energies, which are extrapolated from a Gaussian smearing of 0.2 eV, and have a dipole correction. The slab's runs have no spin, and each state was tested for a magnet from one start in rev-vdW-DF2. Against rev-vdW-DF2's, lengths are +0.8% in RPBE, +0.5% in BEEF-vdW, -0.1% in r²SCAN+rVV10. The guest is counted from HCl less ½ H2, in the gas, and the atom that it replaces from solid W.", "search": "One W atom was replaced in each of 3 of its planes. At each site, PET-MAD relaxed 32 starts up to 1.5 Å off the site, and DFT the lowest one or two that stayed within 2.4 Å of it and left the other atoms on theirs. Any structure in which whole planes of the film had slid was set aside, even if lower, since these values are for the unfaulted film. The guest may be lower between the atoms, on top of the face, or where a neighbour has filled the site, none of which is sought here, and nor is any barrier.", "known_errors": ["Our check against measurements, mostly quoted ones, had only lone atoms in pure metals, with no halogen and only two on a lattice site. It added the interstitials' zero-point energies. For the deepest H's energy against the enthalpy of solution in the bulk, in 14 cases (H), rev-vdW-DF2 was off by a mean 0.11 eV (24% of their mean size), and by 21% in the changes between them, which met our mark. The first figure is 42% in RPBE, 52% in BEEF-vdW and 23% in r²SCAN+rVV10. For the face's state against the deepest, beside the enthalpy of segregation, in 15 cases (C, S, Si and H), rev-vdW-DF2 was off by a mean 0.29 eV (23% of their mean size), and by 56% in the changes between them, which missed our mark. The first figure is 25% in RPBE, 25% in BEEF-vdW and 30% in r²SCAN+rVV10. Those on a lattice site were off by 0.70 eV (50%) and 0.75 eV (79%), against measurements that we had marked beforehand as weak.", "In random samples, the differences between a case's states and tops moved by a mean 0.01 eV (1% of their mean size) and at most 0.10 eV, in 174 cases, with two more k-points each way in rev-vdW-DF2. Lone atoms' formation energies then moved by a mean 0.01 eV (1% of their mean size) and at most 0.14 eV, in 171 cases. The Bader charges' grid wasn't tested.", "Our DFT code, a second code with its own datasets, differed on the energies between states and tops by a mean 0.02 eV (1% of their mean size) and at most 0.14 eV, in 122 cases, and in r²SCAN+rVV10 by a mean 0.02 eV (1% of their mean size) and at most 0.15 eV, in 122 cases. It didn't repeat the formation energies.", "On lattice sites, a larger slab moved those differences in rev-vdW-DF2 by a mean 0.11 eV (13% of their mean size) and at most 0.53 eV, in 18 cases, and the formation energies by a mean 0.09 eV (5% of their mean size) and at most 0.59 eV, in 20 cases.", "Between the atoms, a larger slab moved those differences in rev-vdW-DF2 by a mean 0.08 eV (4% of their mean size) and at most 0.37 eV, in 9 cases, and the formation energies by a mean 0.05 eV (4% of their mean size) and at most 0.20 eV, in 9 cases.", "With three times the starts, on the same potential, 1 of 119 states and 1 of 15 tops were new or over 0.05 eV lower."], "sites": [{"site_under_the_outermost_atoms_Å": 0.0, "the_guest_lies": "beside or over the vacancy, rather than in it", "formation_energy_eV": {"rev-vdW-DF2": -0.59, "RPBE": -0.12, "BEEF-vdW": -0.42, "r²SCAN+rVV10": -0.58, "range": "0.47 eV, 110% of their mean size", "signs": "agree"}, "energy_over_that_at_4.4_Å_eV": {"rev-vdW-DF2": -5.29, "RPBE": -5.61, "BEEF-vdW": -5.68, "r²SCAN+rVV10": -5.96, "range": "0.67 eV, 12% of their mean size", "signs": "agree"}, "in_rev-vdW-DF2": {"move_off_the_site_Å": 2.02, "height_over_the_clean_face's_outermost_atoms_Å": 1.52, "nearest_neighbours_Å": {"W": [2.45, 2.74, 2.75]}, "bader_charge_e": -0.61, "largest_move_of_a_film_atom_Å": 0.09, "it_and_its_neighbours_Å": "Cl 0.00 0.00 1.52; W -1.56 1.10 -0.01; W 1.13 1.96 -0.02; W -1.48 -1.73 -0.02"}}, {"site_under_the_outermost_atoms_Å": 2.2, "the_guest_lies": "in the site", "formation_energy_eV": {"rev-vdW-DF2": 4.5, "RPBE": 5.25, "BEEF-vdW": 5.01, "r²SCAN+rVV10": 5.13, "range": "0.75 eV, 15% of their mean size", "signs": "agree"}, "energy_over_that_at_4.4_Å_eV": {"rev-vdW-DF2": -0.21, "RPBE": -0.24, "BEEF-vdW": -0.25, "r²SCAN+rVV10": -0.25, "range": "0.04 eV, 17% of their mean size", "signs": "agree"}, "in_rev-vdW-DF2": {"move_off_the_site_Å": 0.47, "height_over_the_clean_face's_outermost_atoms_Å": -1.69, "nearest_neighbours_Å": {"W": [2.36, 2.37, 2.77, 2.78, 2.78, 2.79]}, "bader_charge_e": -0.72, "largest_move_of_a_film_atom_Å": 0.12, "it_and_its_neighbours_Å": "Cl 0.00 0.00 -1.69; W 1.37 -0.98 -0.04; W -1.39 0.97 -0.04; W 2.57 0.92 -2.17; W -0.02 -2.74 -2.17; W 0.00 2.74 -2.17; W -2.59 -0.92 -2.17"}}, {"site_under_the_outermost_atoms_Å": 4.4, "the_guest_lies": "in the site", "formation_energy_eV": {"rev-vdW-DF2": 4.71, "RPBE": 5.49, "BEEF-vdW": 5.26, "r²SCAN+rVV10": 5.38, "range": "0.78 eV, 15% of their mean size", "signs": "agree"}, "in_rev-vdW-DF2": {"move_off_the_site_Å": 0.51, "height_over_the_clean_face's_outermost_atoms_Å": -4.8, "nearest_neighbours_Å": {"W": [2.46, 2.46, 2.49, 2.49, 2.74]}, "bader_charge_e": -0.74, "largest_move_of_a_film_atom_Å": 0.08, "it_and_its_neighbours_Å": "Cl 0.00 0.00 -4.80; W -1.08 1.21 -6.64; W 1.50 -0.62 -6.64; W 0.19 -2.45 -4.40; W -2.37 -0.64 -4.40; W -1.13 -1.60 -6.71"}}], "run_times": ["rev-vdW-DF2 single points on a crystal at several volumes in VASP (1 atoms): 403 s on 16 vCPUs (AMD EPYC).", "RPBE single points on a crystal at several volumes in VASP (1 atoms): 21 s on 16 vCPUs (AMD EPYC).", "BEEF-vdW single points on a crystal at several volumes in VASP (1 atoms): 228 s on 16 vCPUs (Intel Xeon).", "r²SCAN+rVV10 single points on a crystal at several volumes in VASP (1 atoms): 94 s on 16 vCPUs (AMD EPYC).", "a search with the learned potential PET-MAD, 4 runs (48 atoms): 45 to 58 s each on 16 vCPUs (AMD EPYC).", "rev-vdW-DF2 relaxation of a slab in VASP, with the learned potential PET-MAD choosing the steps, 8 runs (48 atoms): 611 to 1,934 s each on 16 vCPUs (AMD EPYC).", "rev-vdW-DF2 single point on a slab in VASP, with Bader's charges by critic2, 5 runs (48 atoms): 494 to 1,679 s each on 16 vCPUs (AMD EPYC, Intel Xeon).", "RPBE, BEEF-vdW and r²SCAN+rVV10 single points on a slab in VASP, 4 runs (48 atoms): 2,260 to 5,405 s each on 16 vCPUs (AMD EPYC).", "rev-vdW-DF2 test for spin in VASP, 4 runs (48 atoms): 1,117 to 7,772 s each on 16 vCPUs (AMD EPYC).", "rev-vdW-DF2 relaxation of a molecule, and its single points in four functionals, in VASP, 2 runs (2 atoms): 132 to 182 s each on 16 vCPUs (AMD EPYC)."]}